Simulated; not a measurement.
{"formula": "Li2CaThTe4", "space_group": "P2/m", "property": "band gap", "method": {"name": "HSE06, without phonons or spin–orbit coupling, but for the values that name the coupling", "program": "dft", "known_error": "In our tests on 150 semiconductors to which it gave 1 to 4 eV, HSE06 missed the measured gap by 0.3 eV on average, and was up to about 1 eV too narrow in ionic ones."}, "notes": ["The change that spin–orbit coupling makes to the gap is from HSE06 made self-consistent with it.", "In our tests on 16 gaps under 4 eV, HSE06 with the coupling was 0.2 eV narrower than measured on average, and it can be 1 eV narrower in an ionic crystal."], "structure": {"cell": {"a": 7.447, "b": 4.463, "c": 7.626, "beta": 109.39}, "sites": [["Li", "1a", 0, 0, 0], ["Li", "1f", 0, 0.5, 0.5], ["Ca", "1e", 0.5, 0.5, 0], ["Th", "1g", 0.5, 0, 0.5], ["Te", "2m", 0.2422, 0, 0.7451], ["Te", "2n", 0.2389, 0.5, 0.2511]], "relaxed_in": "r²SCAN+rVV10", "starting_structure": "a calculated one from the Alexandria database"}, "values": {"band_gap_eV": 1.51, "gap_type": "direct", "valence_top_at": "Γ", "conduction_bottom_at": "Γ", "least_direct_gap_eV": 1.51, "band_gap_with_spin_orbit_eV": 1.3, "least_direct_gap_with_spin_orbit_eV": 1.3}, "ground_state": {"method": "r²SCAN+rVV10", "program": "dft", "energy_above_hull_meV_per_atom": 20, "band_gap_eV": 1.3, "band_gap_with_spin_orbit_eV": 1.13, "magnetic_order": "none"}, "run_times": {"this_property": ["HSE06 single point with band energies, 2 runs (8 atoms): 16 s (16 k-points, bands at 1 k-point) and 23 s (54 k-points, bands at 9 k-points) on 16 vCPUs (Intel Xeon).", "HSE06+SOC single point with band energies (8 atoms, 16 k-points, bands at 1 k-point): 83 s on 16 vCPUs (Intel Xeon).", "Together these used 33 vCPU-minutes."]}}